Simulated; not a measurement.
{"formula": "Sc4AgAl3", "space_group": "P4/mmm", "property": "relaxed structure and formation energy", "method": {"name": "r²SCAN", "program": "dft", "known_error": "On alloys and other crystals with few anions or none in our tests, it missed measured formation enthalpies by 0.05 eV per atom and volumes by 1.5% on average. Its competing phases and elements may have used any of our builds. Put on one zero, their energies agreed within 0.13 meV per atom in nine of ten, but about one magnetic run in fifty ended in another state."}, "notes": ["A learned potential took the relaxation's first steps, and DFT finished it. No distortion of lower symmetry was looked for, except any that an order of spins or orbitals brings, so the crystal may be unstable against one.", "The hull is built from a list of measured and predicted phases of these elements, in the same method. Most of those were relaxed by a learned potential and then loosely by DFT, which in a few left the potential's cell as it was.", "In our tests the cohesive energies of 22 transition metals missed by 0.4 eV per atom on average, and a compound carries its elements' errors in proportion.", "The states at the Fermi level are averaged over about 0.1 eV.", "A label such as Sc1 counts that element's sites, in the structure's order.", "The formation energy is relative to hcp Sc (ferromagnetic in r²SCAN, unlike the real metal; the moments lower that metal by about 40 meV per Sc atom), fcc Ag and fcc Al."], "structure": {"cell": {"a": 3.393, "c": 13.516}, "sites": [["Sc", "2g", 0, 0, 0.127], ["Sc", "2g", 0, 0, 0.3769], ["Ag", "1c", 0.5, 0.5, 0], ["Al", "1d", 0.5, 0.5, 0.5], ["Al", "2h", 0.5, 0.5, 0.2528]], "relaxed_in": "r²SCAN", "before_relaxation": {"source": "a guess, made by putting other elements into a known structure and scaling its cell", "space_group": "P4/mmm", "cell": {"a": 3.424, "c": 13.532}, "sites": [["Sc", "2g", 0, 0, 0.1243], ["Sc", "2g", 0, 0, 0.3763], ["Ag", "1c", 0.5, 0.5, 0], ["Al", "1d", 0.5, 0.5, 0.5], ["Al", "2h", 0.5, 0.5, 0.2523]]}}, "values": {"formation_energy_eV_per_atom": -0.417, "energy_above_hull_meV_per_atom": 10, "cohesive_energy_eV_per_atom": 4.14, "band_gap_eV": 0.0, "states_at_fermi_level_per_eV_per_atom": 0.71, "unenhanced_sommerfeld_coefficient_mJ_per_K2_per_mol_of_atoms": 1.66, "density_g_per_cm3": 3.93, "volume_Å3_per_atom": 19.45, "magnetic_order": "none", "dimensions_of_bonding": 3, "is_polar": false, "nearest_neighbours_Å": {"Sc–Al": 2.92, "Sc–Ag": 2.95}, "neighbours": {"Sc1": "4 Al at 2.94 Å, 4 Ag at 2.95 Å and 6 Sc (1 at 3.38, 4 at 3.39 and 1 at 3.43 Å)", "Sc2": "8 Al (4 at 2.92 and 4 at 2.93 Å) and 6 Sc (1 at 3.33, 1 at 3.38 and 4 at 3.39 Å)", "Ag": "8 Sc at 2.95 Å, 4 Ag at 3.39 Å and 2 Al at 3.42 Å", "Al1": "8 Sc at 2.92 Å", "Al2": "8 Sc (4 at 2.93 and 4 at 2.94 Å), 5 Al (1 at 3.34 and 4 at 3.39 Å) and 1 Ag at 3.42 Å"}, "lowest_mixture_of_other_formulas": [{"formula": "ScAl", "space_group": "Pbam", "share_of_atoms": 0.625, "formation_energy_eV_per_atom": -0.479, "structure_is_from": "OQMD"}, {"formula": "Sc3Ag2Al", "space_group": "Cmmm", "share_of_atoms": 0.375, "formation_energy_eV_per_atom": -0.342, "structure_is_by_analogy": true}], "energy_above_that_mixture_meV_per_atom": 10}, "notes_on_the_results": {"notes": ["Another structure of this formula, one built by analogy with a form of Sc₄ReAl₃, in space group I4/mmm, lies 1 meV per atom below the crystal, which counts as a tie, and has nearly the same volume.", "No lower state came from starting with parallel or opposed spins. The relaxation ended with a net 0.22 μB in its cell of 8 atoms, which counts as only a trace, so the final run had no spin."]}, "run_times": {"relaxation_and_ground_state": ["The learned potential PET-MAD, first guess at the structure, which DFT may not use (8 atoms): 14 s on 4 vCPUs (Intel Xeon).", "r²SCAN single point, 10 runs: from 9 s (8 atoms, 256 k-points, light settings) to 1.8 min (16 atoms, 128 k-points, spin-polarised, light settings) on 4 vCPUs (Intel Xeon), summing to 6.1 min.", "r²SCAN single point (16 atoms, 128 k-points, spin-polarised, light settings): 17 s on 16 vCPUs (Intel Xeon).", "r²SCAN relaxation (8 atoms, 256 k-points, spin-polarised, 5 steps): 16 s on 16 vCPUs (Intel Xeon).", "r²SCAN single point with band energies (8 atoms, 256 k-points, bands at 162 k-points): 19 s on 4 vCPUs (Intel Xeon).", "Together these used 35 vCPU-minutes."]}}